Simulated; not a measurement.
{"formula": "LiV2O4", "space_group": "R-3m", "property": "relaxed structure and formation energy", "method": {"name": "r²SCAN+U (U = 1 eV on V)", "program": "dft", "known_error": "On oxides and halides with a U in our tests, it missed measured formation enthalpies by 0.03 eV per atom and volumes by 1% on average. Its competing phases and elements may have used any of our builds. Put on one zero, their energies agreed within 0.13 meV per atom in nine of ten, but about one magnetic run in fifty ended in another state."}, "notes": ["A learned potential took the relaxation's first steps, and DFT finished it. No distortion of lower symmetry was looked for, except any that an order of spins or orbitals brings, so the crystal may be unstable against one.", "The hull is built from a list of measured and predicted phases of these elements, in the same method. Most of those were relaxed by a learned potential and then loosely by DFT, which in a few left the potential's cell as it was.", "The energies of the metals with a U, and of O₂, F₂ and Cl₂, each have a shift that is fitted to measured formation enthalpies.", "A label such as V1 counts that element's sites, in the structure's order.", "The formation energy is relative to bcc Li, V's fitted energy and O₂'s fitted energy.", "r²SCAN+U can choose the wrong magnetic order, or give one to a crystal that really has none.", "With a U, an order of the d orbitals can distort a crystal far more than it really does."], "caution": "Some of these results are doubtful; see the notes after them.", "values": {"formation_energy_eV_per_atom": -2.486, "energy_above_hull_meV_per_atom": 25, "band_gap_eV": 0.0, "states_at_fermi_level_per_eV_per_atom": 0.07, "unenhanced_sommerfeld_coefficient_mJ_per_K2_per_mol_of_atoms": 0.17, "density_g_per_cm3": 4.11, "volume_Å3_per_atom": 9.98, "magnetic_order": "ferromagnetic", "kind_of_order_is_decided_in_this_method": true, "net_moment_μB_per_formula_unit": 3.0, "dimensions_of_bonding": 3, "is_polar": false, "nearest_neighbours_Å": {"Li–O": 1.92, "V–O": 1.97}, "neighbours": {"Li": "4 O (1 at 1.92 and 3 at 1.94 Å) [LiO₄ tetrahedron]", "V1": "6 O at 1.98 Å [VO₆ octahedron, angles 85 to 95°]", "V2": "6 O (4 at 1.97 and 2 at 1.98 Å) [VO₆ octahedron, angles 84 to 96°]", "O1": "1 Li at 1.92 Å and 3 V at 1.98 Å", "O2": "1 Li at 1.94 Å and 3 V (2 at 1.97 and 1 at 1.98 Å)"}, "shortest_distances_of_other_pairs_Å": {"V–V": 2.9, "Li–V": 3.4, "Li–Li": 3.53}, "lowest_mixture_of_other_formulas": [{"formula": "V3O5", "space_group": "P-1", "share_of_atoms": 0.381, "formation_energy_eV_per_atom": -2.519, "structure_is_from": "the Materials Project"}, {"formula": "Li3VO4", "space_group": "Pmn2_1", "share_of_atoms": 0.381, "formation_energy_eV_per_atom": -2.5, "structure_is_from": "the Materials Project"}, {"formula": "V2O3", "space_group": "C2/c", "share_of_atoms": 0.238, "formation_energy_eV_per_atom": -2.517, "structure_is_from": "the Materials Project"}], "energy_above_that_mixture_meV_per_atom": 25}, "measured": ["Measured at 295 K, in space group Fd-3m: a = 8.244 Å (Matsushita et al., Acta Crystallographica E, 2005; COD 1101077). The relaxed volume is 0.2% smaller. The relaxed crystal is less symmetric than the measured one: its cell's shape differs by strains of up to 0.8%, and its atoms are displaced by up to 0.01 Å.", "Measurements find no magnetic order, down to 0.03 K, by nuclear magnetic resonance, on a polycrystal (Kaps et al., arXiv:cond-mat/0004493, 2000).", "The measured linear thermal expansion is 12.4 × 10⁻⁶/K, at 297 K, by capacitance dilatometry, on a polycrystal (Johnston et al., arXiv:cond-mat/9811411, 1998).", "The measured Sommerfeld coefficient is 426.7 mJ/K² per mole of formula units, extrapolated to 0 K, by heat-pulse calorimetry, on a polycrystal (Johnston et al., arXiv:cond-mat/9811411, 1998).", "Measured on LiV2O4 (spinel, Fd-3m): Sommerfeld coefficient 57 mJ/(K²·mol of atoms) (approximate, low temperature).", "Measured on LiV2O4 (spinel, Fd-3m): Sommerfeld coefficient 57 mJ/(K²·mol of atoms) (low-temperature limit, approximate, specific heat).", "Measured on LiV2O4 (spinel, Fd-3m): Sommerfeld coefficient 60 mJ/(K²·mol of atoms).", "Measured on LiV2O4 (Fd-3m): volume 10.00 Å³/atom (295 K, diffraction)."], "structure": {"cell": {"a": 5.849, "c": 14.155}, "sites": [["Li", "6c", 0, 0, 0.3753], ["V", "3a", 0, 0, 0], ["V", "9d", 0.5, 0, 0.5], ["O", "6c", 0, 0, 0.2394], ["O", "18h", 0.1523, 0.8477, 0.0872]], "relaxed_in": "r²SCAN+U (U = 1 eV on V)", "before_relaxation": {"source": "a measured one from the Crystallography Open Database", "space_group": "Fd-3m", "origin_choice": 2, "cell": {"a": 8.244}, "sites": [["Li", "8a", 0.125, 0.125, 0.125], ["V", "16d", 0.5, 0.5, 0.5], ["O", "32e", 0.2615, 0.2615, 0.2615]]}}, "notes_on_the_results": {"notes": ["The states at the Fermi level are averaged over about 0.1 eV. Its bands overlap so little that this average may be what gives it most of them, so they and the Sommerfeld coefficient are only rough.", "The crystal's structure is within 0.1 Å of space group Fd-3m.", "The crystal's relaxation began in space group Fd-3m with 14 atoms in the primitive cell, and didn't keep that symmetry.", "Through its 4 O, Li shares corners with 12 V. Through its 6 O, each V shares edges with 6 V, and corners with 6 Li.", "No other structure of this formula was found to lie lower.", "The V ions lie on a symmetry axis and, by a rough count from the net moment, may have their d level partly filled, and no run started from a Jahn–Teller distortion that alternates from ion to ion. So r²SCAN+U could have missed a gap that needs such a distortion, or an order of the orbitals or charges.", "Occupations of the d shells' natural orbitals, out of 1 for each spin, with U = 1 eV on V: V2, majority 0.97, 0.56, 0.34, 0.28, 0.24 and minority 0.26 × 2, 0.12, 0.11, 0.10; V1, majority 0.97, 0.44 × 2, 0.26 × 2 and minority 0.27 × 2, 0.11 × 3.", "The electrons with a U may settle in several states, and this is the lowest that a search found in this cell. The orbitals with a U have less symmetry than the starting structure, and the atoms were free to follow.", "Any gap is under 0.05 eV, as the valence and conduction bands touch or nearly do.", "The crystal comes out as a metal with its U, which suits insulators: a U favours moments, and an order of charges or orbitals that would open a gap can be missed."]}, "run_times": {"relaxation_and_ground_state": ["r²SCAN+U single point, 19 runs: from 6 s (14 atoms, 5×5×5 k-mesh, light settings) to 24 s (14 atoms, 4×4×4 k-mesh, spin-polarised) on 4 vCPUs (AMD EPYC), summing to 4.3 min.", "r²SCAN+U single point, 6 runs (spin-polarised): from 10 s (14 atoms, 400 k-points) to 19 s (28 atoms, 64 k-points, light settings) on 16 vCPUs (AMD EPYC), summing to 1.7 min.", "r²SCAN+U search for the lowest filling of the orbitals, 3 runs (14 atoms, 16 k-points, spin-polarised, light settings): 7 s to 1.9 min each on 4 vCPUs (AMD EPYC), summing to 2.7 min.", "r²SCAN+U relaxation (14 atoms, 5×5×5 k-mesh, spin-polarised, 6 steps): 22 s on 4 vCPUs (AMD EPYC).", "r²SCAN+U relaxation, 9 runs (spin-polarised): from 12 s (14 atoms, 5×5×5 k-mesh, 5 steps) to 2.0 min (28 atoms, 72 k-points, 13 steps) on 16 vCPUs (AMD EPYC), summing to 8.0 min.", "r²SCAN+U single point with band energies, 5 runs (14 atoms, 9×9×9 k-mesh, spin-polarised): from 13 s (bands at 3 k-points) to 35 s (bands at 584 k-points) on 16 vCPUs (AMD EPYC), summing to 99 s.", "Together these used 3.5 vCPU-hours."]}}